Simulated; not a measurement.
{"formula": "CuAl3As2Se2", "space_group": "P-4m2", "property": "point defect", "of": {"defect": "O on As's site"}, "method": {"name": "r²SCAN supercell at one k-point, searched from several starting structures in PBEsol, corrected for its size, and set against HSE06's band edges", "program": "VASP 6.6.1, with our DFT code for the band edges and the permittivity, and pydefect 0.10.1 for the correction", "known_error": "Twenty donors' levels were 0.15 eV from measured ones on average, but the seven deeper than 0.1 eV were 0.4 off and the worst 1.4; formation energies were 0.5 eV off for Schottky and Frenkel pairs, nearly all in halides, and a like calculation of neutral oxygen vacancies was 0.8 eV off."}, "notes": ["Charges from +1 to −1 were calculated, in a supercell of 64 atoms whose images lie 11.2 Å apart. There, at one mean-value k-point, away from Γ, VASP relaxed nine defect structures with PBEsol, and then, with r²SCAN, the best at each charge that the defect held. A relaxation stops, often at its first step in the second functional, once it is predicted to gain under 4 meV more in the first or 8 meV in the second, and that gain is counted. One that runs out of steps may have up to 50 meV left. The size correction (after Kumagai and Oba) uses a static permittivity of 9.4 to 9.7 by axis.", "O₂ is taken as no richer than at 1000 K and 1 bar, and all else is at 0 K.", "The remaining notes are on the crystal's structure and ground state.", "r²SCAN puts Cu's and Ag's filled d levels too high, so such a compound's gap is typically 0.6 to 1.1 eV too narrow, and can close."], "caution": "Some of these results are doubtful; see the notes after them.", "values": {"host_band_gap_eV": 2.03, "stable_charges": [1, 0, -1], "transition_levels": [{"charges": "+1/0", "above_valence_band_eV": 1.02, "below_conduction_band_eV": 1.01}, {"charges": "0/-1", "above_valence_band_eV": 1.05, "below_conduction_band_eV": 0.98}], "formation_energy_with_fermi_level_at_valence_band_top_eV": {"+1": 2.13, "0": 3.15, "-1": 4.21}, "formation_energy_with_fermi_level_in_mid_gap_eV": 3.15, "growth_for_these_energies": {"favours_the_defect": "most", "chemical_potentials_from_elements_at_0_K_eV": {"O": -4.83, "As": -0.22}, "in_equilibrium_with": ["the phases into which the crystal would decompose, in its place", "elemental Cu", "solid AlAs from the Materials Project", "solid CuAlSe₂ from the Materials Project", "solid Al₂O₃ from the Materials Project", "solid CuAl₅Se₈ (structure by analogy)"]}, "unpaired_electrons": {"+1": 0, "0": 1, "-1": 0}, "capture_of_a_carrier": {"charge_before": 0, "captures": "hole", "zero_phonon_line_eV": 1.02, "relaxation_energy_eV": 0.46, "mean_phonon_energy_meV": 29, "huang_rhys_factor": 15.7, "classical_barrier_to_nonradiative_capture_eV": 0.17, "emission_peak_if_radiative_eV": 0.56, "emission_width_at_300_K_eV": 0.38}}, "structure": {"cell": {"a": 3.972, "c": 11.271}, "sites": [["Cu", "1a", 0, 0, 0], ["Al", "1d", 0, 0, 0.5], ["Al", "2f", 0.5, 0.5, 0.2469], ["As", "2g", 0, 0.5, 0.3728], ["Se", "2g", 0, 0.5, 0.8779]], "relaxed_in": "r²SCAN", "starting_structure": "a calculated one, made by putting other elements into a structure from the Materials Project or the Crystallography Open Database and relaxing it with the learned potential PET-OMat"}, "ground_state": {"method": "r²SCAN", "program": "our DFT code", "energy_above_hull_meV_per_atom": 10, "magnetic_order": "none"}, "notes_on_the_results": {"notes": ["Aligned by the mean electrostatic potential, HSE06's valence-band top lies 0.62 eV below r²SCAN's, and its conduction-band bottom 0.02 eV above r²SCAN's, whose gap is 1.39 eV with the supercell's settings. Unless it is said below, a deep level stays put while those edges move, so its depth changes by that edge's shift.", "At a charge of +1, it has 3 Al at 1.92 Å, where As had 4 Al at 2.45 Å (of which 1 Al is now 3.58 Å away), and lies 0.6 Å off the site. At a charge of 0, with one unpaired electron and 37% of the atoms' spin on one Al, it has 3 Al at 1.89 to 1.93 Å, where As had 4 Al at 2.45 Å (of which 1 Al is now 3.21 Å away), and lies 0.7 Å off the site. At a charge of −1, it has 3 Al at 1.83 to 1.99 Å, where As had 4 Al at 2.45 Å (of which 1 Al is now 3.12 Å away), and lies 0.9 Å off the site, and one Al atom has moved 0.9 Å towards the defect's site.", "These energies put the crystal 10 meV per atom above its competing phases of other formulas, which is within the functional's error, so it is taken as level with them, which narrows the chemical potentials' range or fixes them.", "At a charge of 0 the defect can capture a hole from the valence-band top, which frees 1.02 eV. The atoms then move, by 3.0 amu^½ Å in mass-weighted distance, and give 0.46 eV to phonons, so the emission peaks at 0.56 eV. Of that relaxation, 0.03 eV is the correction for the cell's size, mostly for the ions' polarisation beyond it. The motion and its forces are only those within the cell. By the forces that set off that motion, the phonons' mean energy is 29 meV, and so the Huang–Rhys factor is 16. That makes the band 0.27 eV wide at half its height in the cold, and 0.38 eV at 300 K. The two states' parabolas cross 0.17 eV up, which is the classical barrier to capture without light. Any error in HSE06's gap passes into these energies. Stiff modes rule the phonons' mean energy, so the Huang–Rhys factor is a lower bound. In our tests in GaN, this method's emission peaks were 0.15 to 0.9 eV too low.", "The charge 0 is stable by only 0.02 eV, which is within this method's error, so it may not be stable at all. Only the nearest neighbours are listed, so longer bonds may be left out."]}, "run_times": {"this_property": ["Our DFT code, r²SCAN single point (8 atoms, 50 k-points): 8 s on 4 vCPUs (AMD EPYC).", "Our DFT code, HSE06 single point with band energies (8 atoms, 147 k-points, bands at 3 k-points): 88 s on 16 vCPUs (AMD EPYC).", "Our DFT code, r²SCAN single point with band energies (8 atoms, 150 k-points, bands at 4 k-points): 13 s on 4 vCPUs (AMD EPYC).", "Our DFT code, r²SCAN DFPT Γ-point phonons, permittivity and Born charges with their ground state (8 atoms, 128 k-points, further k-points of its own for the field's response): 41 s on 16 vCPUs (AMD EPYC).", "pydefect, finite-size charge corrections, 9 runs: 2 to 3 s each on 4 vCPUs, summing to 22 s.", "Its runs, timed or not, include those on the perfect crystal, and any on an element, but not those behind its hull of competing phases."]}}